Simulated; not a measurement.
{"material": "Ni₂Ga₃ on InP(110)", "family": "metallic compounds on III–V and II–VI semiconductors", "design": {"semiconductor": "InP", "face": "(110)", "contact": "Ni2Ga3"}, "name": "Ni₂Ga₃ on InP(110)", "semiconductor": "InP", "semiconductor_face": "(110)", "contact": "Ni2Ga3", "contact_structure": "relaxed from COD 7221118", "contact_space_group": "P-3m1", "spin": "none, so any magnetic order is left out", "terminating_element": null, "segregated_element": null, "method": "Periodic cells of alternating semiconductor and contact, each with two interfaces and its own orientation of the contact, which takes the strain. The learned potential PET-MAD chose each cell's endings and arrangement. Our DFT code then relaxed all but the semiconductor's middle in r²SCAN (PAW, 480 eV). A barrier joins r²SCAN's Fermi level to the bulk's HSE06 band edges through the electrostatic potential in that middle, with spin–orbit coupling in the valence edge. It and the interface energy are means of the cell's two interfaces. The interface energy is against the bulk semiconductor and the strained contact, whose strain energy is the learned potential's, at the chemical potentials given, which are in the middle of any range that is left free, and against the pure element for any added atoms. That with no reservoir has each cell at the potentials that favour it least, of those that the two crystals allow. A relaxation has settled once its forces are under 0.12 eV/Å and the next step promises under 0.03 eV, or once they are under 0.35 eV/Å and two steps have gained under 0.03 eV.", "check_against_measurements": {"summary": "This method failed its comparison with measurements on such contacts. Against 47 published barriers of cleanly laid contacts on III–V crystals, nearly all pure metals and two on an antimony-covered face, it was 0.30 eV off (root mean square), and 0.19 eV too low on average. The difference between two contacts on one crystal was 0.22 eV off, which is worse than the 0.17 eV of predicting none, though the difference between two semiconductors under one metal did beat that. These compounds, the ordered alloys and interface energies are unchecked. So these values are this method's, and aren't known to be a real contact's.", "properties": {}}, "notes": ["every interface is clean and at 0 K; the search lets the outer 3 to 4 Å of each crystal mix, which for a reactive metal can take up most or all of the contact, as that may be only 11 Å thick", "the search is short and can miss the lowest arrangement, and the barriers have no image lowering or band bending", "the k-mesh is shifted to leave out the zone's centre, so states at a band's very edge aren't sampled; a negative barrier means that the Fermi level lies in the band, and its size is rough", "VASP supplied the band edges' small steps from the k-mesh to the true extrema, and the spin–orbit shift"], "electron_barrier_eV": 0.39, "hole_barrier_eV": 0.95, "hse06_band_gap_eV": 1.34, "interface_energy_J_per_m2": 1.0, "interface_energy_with_no_reservoir_J_per_m2": 1.2, "values_are": "means over the cells", "cells_without_a_result": 0, "barrier_standard_error_eV": 0.1, "barrier_standard_error_is": "from the 0.14 eV by which such a contact's cells usually scatter", "chemical_potentials_against_the_elements_eV": {"In": -0.38, "P": -0.38, "Ni": -0.53, "Ga": -0.35}, "cells": [{"contact_face": "(01-11)", "contact_strains_percent": [3.8, -1.1], "area_angstrom2": 98.6, "formula": "Ga52In48Ni36P48", "electron_barrier_eV": 0.42, "hole_barrier_eV": 0.92, "interface_energy_J_per_m2": 0.95, "k_mesh": [4, 2, 1], "largest_force_eV_per_angstrom": 0.023, "relaxation_settled": true, "thickest_mixed_layer_angstrom": 0.0, "contact_atoms": 88, "contact_atoms_over_3.6_angstrom_from_the_semiconductors": 52, "structure_from_the_learned_potential": {"lattice_angstrom": [[8.349, 0.0, 0.0], [0.0, 11.807, 0.0], [-0.024, 1.496, 37.208]], "species": ["Ni", "Ni", "Ni", "Ni", "Ga", "Ga", "Ga", "Ga", "Ga", "Ga", "Ga", "Ga", "Ni", "Ni", "Ni", "Ni", "Ga", "Ga", "Ga", "Ga", "Ga", "Ga", "Ga", "Ga", "Ni", "Ni", "Ni", "Ni", "In", "In", "In", "In", "P", "P", "P", "P", "P", "P", "In", "P", "In", "In", "P", "In", "In", "In", "In", "In", "P", "P", "P", "P", "In", "In", "In", "In", "P", "P", "P", "P", "In", "In", "In", "In", "P", "P", "P", "P", "In", "In", "In", "In", "P", "P", "P", "P", "In", "In", "In", "In", "P", "P", "P", "P", "In", "In", "In", "In", "P", "P", "P", "P", "In", "In", "In", "In", "P", "P", "P", "P", "P", "P", "P", "P", "In", "In", "In", "In", "In", "In", "In", "In", "P", "P", "P", "P", "P", "P", "P", "P", "In", "In", "In", "In", "Ni", "Ni", "Ni", "Ni", "Ga", "Ga", "Ga", "Ga", "Ga", "Ga", "Ga", "Ga", "Ni", "Ni", "Ni", "Ni", "Ga", "Ga", "Ga", "Ga", "Ni", "Ni", "Ni", "Ni", "Ga", "Ga", "Ga", "Ga", "Ga", "Ga", "Ga", "Ga", "Ni", "Ni", "Ni", "Ni", "Ga", "Ga", "Ga", "Ga", "Ni", "Ni", "Ni", "Ni", "Ga", "Ga", "Ga", "Ga", "Ga", "Ga", "Ga", "Ga", "Ni", "Ni", "Ni", "Ni", "Ga", "Ga", "Ga", "Ga"], "cartesian_positions_angstrom": [[1.076, 5.079, -16.13], [5.25, 5.079, -16.13], [3.122, 10.983, -16.129], [7.297, 10.983, -16.129], [7.34, 3.594, -15.809], [3.166, 3.594, -15.809], [5.205, 9.498, -15.81], [1.03, 9.498, -15.81], [1.076, 7.032, -14.776], [7.299, 1.128, -14.775], [5.251, 7.032, -14.776], [3.125, 1.128, -14.775], [3.212, 5.491, -14.307], [7.386, 5.491, -14.307], [5.165, 11.394, -14.305], [0.991, 11.394, -14.305], [1.115, 4.29, -13.835], [5.289, 4.29, -13.835], [7.264, 10.193, -13.834], [3.089, 10.193, -13.834], [3.147, 7.702, -13.239], [5.231, 1.799, -13.242], [1.056, 1.799, -13.242], [7.321, 7.702, -13.239], [1.033, 8.963, -13.23], [5.208, 8.964, -13.23], [7.346, 3.062, -13.229], [3.171, 3.062, -13.229], [7.859, 5.47, -11.655], [3.684, 5.471, -11.655], [4.679, 11.382, -11.651], [0.504, 11.382, -11.651], [5.674, 7.476, -11.482], [1.498, 7.476, -11.482], [2.7, 1.574, -11.479], [6.875, 1.574, -11.479], [8.323, 4.408, -9.385], [0.048, 10.308, -9.386], [6.289, 8.808, -9.391], [4.147, 4.408, -9.385], [2.115, 8.808, -9.391], [6.252, 2.908, -9.39], [4.222, 10.309, -9.386], [2.078, 2.907, -9.39], [8.313, 11.806, -7.314], [4.219, 5.903, -7.311], [4.139, 11.806, -7.313], [0.045, 5.903, -7.311], [6.222, 1.461, -7.294], [6.313, 7.366, -7.292], [2.139, 7.365, -7.292], [2.048, 1.461, -7.293], [2.087, 2.952, -5.218], [2.087, 8.855, -5.218], [6.262, 2.952, -5.218], [6.262, 8.855, -5.218], [0.0, 10.331, -5.218], [0.0, 4.428, -5.218], [4.174, 10.331, -5.218], [4.174, 4.428, -5.218], [4.174, 5.904, -3.131], [4.174, 0.0, -3.131], [0.0, 5.904, -3.131], [0.0, 0.0, -3.131], [2.087, 1.476, -3.131], [2.087, 7.38, -3.131], [6.262, 1.476, -3.131], [6.262, 7.38, -3.131], [6.262, 8.855, -1.044], [6.262, 2.952, -1.044], [2.087, 8.855, -1.044], [2.087, 2.952, -1.044], [4.174, 4.428, -1.044], [4.174, 10.331, -1.044], [0.0, 4.428, -1.044], [0.0, 10.331, -1.044], [0.0, 0.0, 1.044], [0.0, 5.904, 1.044], [4.174, 0.0, 1.044], [4.174, 5.904, 1.044], [6.262, 7.38, 1.044], [6.262, 1.476, 1.044], [2.087, 7.38, 1.044], [2.087, 1.476, 1.044], [2.087, 2.952, 3.131], [2.087, 8.855, 3.131], [6.262, 2.952, 3.131], [6.262, 8.855, 3.131], [0.0, 10.331, 3.131], [0.0, 4.428, 3.131], [4.174, 10.331, 3.131], [4.174, 4.428, 3.131], [4.174, 5.904, 5.218], [4.174, 0.0, 5.218], [0.0, 5.904, 5.218], [0.0, 0.0, 5.218], [2.087, 1.476, 5.218], [2.087, 7.38, 5.218], [6.262, 1.476, 5.218], [6.262, 7.38, 5.218], [8.295, 4.406, 7.28], [4.119, 4.406, 7.28], [4.218, 10.309, 7.282], [0.044, 10.309, 7.282], [6.178, 2.945, 7.32], [2.004, 2.944, 7.32], [2.156, 8.848, 7.32], [6.331, 8.849, 7.32], [0.259, 5.904, 9.306], [4.434, 5.904, 9.306], [8.078, 11.81, 9.306], [3.904, 11.81, 9.306], [2.35, 7.39, 9.412], [6.525, 7.39, 9.412], [5.988, 1.489, 9.415], [1.814, 1.488, 9.415], [3.531, 10.67, 11.577], [0.619, 4.765, 11.578], [4.793, 4.765, 11.578], [7.706, 10.67, 11.577], [7.119, 8.131, 11.853], [2.944, 8.131, 11.853], [5.38, 2.228, 11.854], [1.205, 2.228, 11.854], [5.123, 6.604, 12.779], [0.949, 6.604, 12.779], [3.201, 0.701, 12.779], [7.376, 0.702, 12.779], [2.911, 5.137, 12.984], [7.086, 5.137, 12.984], [5.412, 11.041, 12.985], [1.237, 11.041, 12.985], [5.159, 8.584, 14.11], [0.984, 8.584, 14.11], [3.162, 2.678, 14.114], [7.336, 2.678, 14.114], [5.257, 1.258, 14.348], [3.064, 7.162, 14.348], [1.082, 1.258, 14.348], [7.239, 7.162, 14.348], [5.156, 5.976, 15.039], [7.343, 0.071, 15.039], [3.168, 0.071, 15.039], [0.981, 5.976, 15.039], [5.245, 10.596, 15.403], [3.078, 4.693, 15.403], [7.253, 4.693, 15.403], [1.071, 10.596, 15.403], [3.114, 9.076, 15.79], [7.289, 9.076, 15.79], [5.206, 3.173, 15.79], [1.031, 3.173, 15.79], [1.056, 0.713, 16.896], [3.092, 6.617, 16.896], [5.231, 0.713, 16.896], [7.266, 6.617, 16.896], [3.128, 11.0, 17.222], [5.195, 5.097, 17.221], [7.302, 11.0, 17.222], [1.02, 5.097, 17.221], [5.208, 9.788, 17.713], [7.292, 3.884, 17.713], [1.033, 9.788, 17.713], [3.117, 3.884, 17.713], [1.032, 2.68, 18.284], [3.118, 8.584, 18.284], [5.206, 2.68, 18.284], [7.293, 8.584, 18.284], [3.126, 1.165, 18.588], [5.195, 7.069, 18.587], [7.301, 1.165, 18.588], [1.021, 7.069, 18.587], [3.105, 10.513, 19.718], [5.221, 4.609, 19.718], [7.279, 10.513, 19.718], [1.047, 4.609, 19.718], [5.202, 9.012, 20.0], [7.298, 3.108, 20.0], [1.027, 9.012, 20.0], [3.123, 3.108, 20.0], [7.304, 7.772, 20.561], [1.022, 1.868, 20.561], [3.129, 7.772, 20.561], [5.197, 1.868, 20.561]]}, "structure_relaxed_in_r2scan": {"lattice_angstrom": [[8.349, 0.0, 0.0], [0.0, 11.807, 0.0], [-0.024, 1.531, 37.214]], "species": ["Ni", "Ni", "Ni", "Ni", "Ga", "Ga", "Ga", "Ga", "Ga", "Ga", "Ga", "Ga", "Ni", "Ni", "Ni", "Ni", "Ga", "Ga", "Ga", "Ga", "Ga", "Ga", "Ga", "Ga", "Ni", "Ni", "Ni", "Ni", "In", "In", "In", "In", "P", "P", "P", "P", "P", "P", "In", "P", "In", "In", "P", "In", "In", "In", "In", "In", "P", "P", "P", "P", "In", "In", "In", "In", "P", "P", "P", "P", "In", "In", "In", "In", "P", "P", "P", "P", "In", "In", "In", "In", "P", "P", "P", "P", "In", "In", "In", "In", "P", "P", "P", "P", "In", "In", "In", "In", "P", "P", "P", "P", "In", "In", "In", "In", "P", "P", "P", "P", "P", "P", "P", "P", "In", "In", "In", "In", "In", "In", "In", "In", "P", "P", "P", "P", "P", "P", "P", "P", "In", "In", "In", "In", "Ni", "Ni", "Ni", "Ni", "Ga", "Ga", "Ga", "Ga", "Ga", "Ga", "Ga", "Ga", "Ni", "Ni", "Ni", "Ni", "Ga", "Ga", "Ga", "Ga", "Ni", "Ni", "Ni", "Ni", "Ga", "Ga", "Ga", "Ga", "Ga", "Ga", "Ga", "Ga", "Ni", "Ni", "Ni", "Ni", "Ga", "Ga", "Ga", "Ga", "Ni", "Ni", "Ni", "Ni", "Ga", "Ga", "Ga", "Ga", "Ga", "Ga", "Ga", "Ga", "Ni", "Ni", "Ni", "Ni", "Ga", "Ga", "Ga", "Ga"], "cartesian_positions_angstrom": [[1.072, 5.061, -16.149], [5.246, 5.061, -16.149], [3.128, 10.965, -16.148], [7.303, 10.965, -16.148], [7.337, 3.57, -15.803], [3.162, 3.57, -15.803], [5.212, 9.473, -15.803], [1.037, 9.473, -15.803], [1.049, 7.035, -14.801], [7.326, 1.131, -14.8], [5.223, 7.035, -14.801], [3.151, 1.131, -14.8], [3.199, 5.514, -14.334], [7.373, 5.514, -14.334], [5.175, 11.417, -14.333], [1.001, 11.417, -14.333], [1.116, 4.29, -13.864], [5.291, 4.29, -13.864], [7.258, 10.194, -13.863], [3.083, 10.194, -13.863], [3.113, 7.702, -13.273], [5.262, 1.799, -13.274], [1.087, 1.799, -13.274], [7.288, 7.702, -13.273], [1.006, 8.971, -13.254], [5.181, 8.971, -13.254], [7.368, 3.069, -13.254], [3.194, 3.069, -13.254], [7.873, 5.459, -11.674], [3.699, 5.459, -11.674], [4.669, 11.366, -11.673], [0.495, 11.366, -11.673], [5.685, 7.475, -11.483], [1.511, 7.475, -11.483], [2.687, 1.573, -11.482], [6.862, 1.573, -11.482], [8.319, 4.409, -9.385], [0.046, 10.312, -9.386], [6.285, 8.803, -9.387], [4.145, 4.409, -9.385], [2.111, 8.803, -9.387], [6.255, 2.9, -9.387], [4.221, 10.312, -9.386], [2.08, 2.9, -9.387], [8.318, 11.808, -7.312], [4.214, 5.905, -7.311], [4.144, 11.808, -7.312], [0.039, 5.905, -7.311], [6.228, 1.463, -7.286], [6.305, 7.367, -7.286], [2.13, 7.367, -7.286], [2.053, 1.463, -7.286], [2.087, 2.952, -5.218], [2.087, 8.855, -5.218], [6.262, 2.952, -5.218], [6.262, 8.855, -5.218], [0.0, 10.331, -5.218], [0.0, 4.428, -5.218], [4.174, 10.331, -5.218], [4.174, 4.428, -5.218], [4.174, 5.904, -3.131], [4.174, 0.0, -3.131], [0.0, 5.904, -3.131], [0.0, 0.0, -3.131], [2.087, 1.476, -3.131], [2.087, 7.38, -3.131], [6.262, 1.476, -3.131], [6.262, 7.38, -3.131], [6.262, 8.855, -1.044], [6.262, 2.952, -1.044], [2.087, 8.855, -1.044], [2.087, 2.952, -1.044], [4.174, 4.428, -1.044], [4.174, 10.331, -1.044], [0.0, 4.428, -1.044], [0.0, 10.331, -1.044], [0.0, 0.0, 1.044], [0.0, 5.904, 1.044], [4.174, 0.0, 1.044], [4.174, 5.904, 1.044], [6.262, 7.38, 1.044], [6.262, 1.476, 1.044], [2.087, 7.38, 1.044], [2.087, 1.476, 1.044], [2.087, 2.952, 3.131], [2.087, 8.855, 3.131], [6.262, 2.952, 3.131], [6.262, 8.855, 3.131], [0.0, 10.331, 3.131], [0.0, 4.428, 3.131], [4.174, 10.331, 3.131], [4.174, 4.428, 3.131], [4.174, 5.904, 5.218], [4.174, 0.0, 5.218], [0.0, 5.904, 5.218], [0.0, 0.0, 5.218], [2.087, 1.476, 5.218], [2.087, 7.38, 5.218], [6.262, 1.476, 5.218], [6.262, 7.38, 5.218], [8.297, 4.404, 7.278], [4.122, 4.404, 7.278], [4.22, 10.308, 7.279], [0.045, 10.308, 7.279], [6.182, 2.94, 7.326], [2.007, 2.94, 7.326], [2.16, 8.844, 7.326], [6.334, 8.844, 7.326], [0.243, 5.906, 9.303], [4.418, 5.906, 9.303], [8.096, 11.81, 9.304], [3.922, 11.81, 9.304], [2.332, 7.391, 9.423], [6.506, 7.391, 9.423], [6.008, 1.489, 9.425], [1.834, 1.489, 9.425], [3.564, 10.663, 11.579], [0.591, 4.759, 11.579], [4.766, 4.759, 11.579], [7.738, 10.663, 11.579], [7.158, 8.124, 11.864], [2.983, 8.124, 11.864], [5.345, 2.221, 11.865], [1.17, 2.221, 11.865], [5.145, 6.623, 12.759], [0.97, 6.623, 12.759], [3.183, 0.72, 12.758], [7.357, 0.72, 12.758], [2.906, 5.157, 12.976], [7.081, 5.157, 12.976], [5.422, 11.061, 12.976], [1.247, 11.061, 12.976], [5.177, 8.564, 14.132], [1.002, 8.564, 14.132], [3.149, 2.66, 14.133], [7.324, 2.66, 14.133], [5.248, 1.241, 14.387], [3.078, 7.145, 14.387], [1.074, 1.241, 14.387], [7.252, 7.145, 14.388], [5.154, 5.962, 15.03], [7.347, 0.059, 15.03], [3.172, 0.059, 15.03], [0.98, 5.962, 15.03], [5.248, 10.588, 15.407], [3.079, 4.685, 15.407], [7.253, 4.685, 15.407], [1.073, 10.588, 15.407], [3.126, 9.086, 15.781], [7.3, 9.086, 15.781], [5.2, 3.182, 15.781], [1.026, 3.182, 15.781], [1.06, 0.727, 16.882], [3.092, 6.631, 16.882], [5.234, 0.727, 16.882], [7.266, 6.631, 16.882], [3.126, 11.003, 17.226], [5.2, 5.1, 17.226], [7.3, 11.003, 17.226], [1.026, 5.1, 17.226], [5.207, 9.789, 17.701], [7.294, 3.885, 17.701], [1.033, 9.789, 17.701], [3.119, 3.885, 17.701], [1.04, 2.683, 18.287], [3.112, 8.587, 18.287], [5.214, 2.683, 18.287], [7.287, 8.587, 18.287], [3.133, 1.177, 18.573], [5.193, 7.081, 18.573], [7.308, 1.177, 18.573], [1.018, 7.081, 18.573], [3.102, 10.523, 19.714], [5.225, 4.619, 19.714], [7.276, 10.523, 19.714], [1.051, 4.619, 19.714], [5.201, 9.023, 19.976], [7.3, 3.119, 19.977], [1.026, 9.023, 19.976], [3.126, 3.119, 19.977], [7.302, 7.778, 20.554], [1.025, 1.874, 20.554], [3.127, 7.778, 20.554], [5.199, 1.874, 20.554]]}}, {"contact_face": "(10-11)", "contact_strains_percent": [3.8, -1.1], "area_angstrom2": 98.6, "formula": "Ga48In52Ni40P52", "electron_barrier_eV": 0.36, "hole_barrier_eV": 0.97, "interface_energy_J_per_m2": 1.06, "k_mesh": [4, 2, 1], "largest_force_eV_per_angstrom": 0.032, "relaxation_settled": true, "thickest_mixed_layer_angstrom": 0.0, "contact_atoms": 88, "contact_atoms_over_3.6_angstrom_from_the_semiconductors": 50, "structure_from_the_learned_potential": {"lattice_angstrom": [[8.349, 0.0, 0.0], [0.0, 11.807, 0.0], [0.97, 2.811, 39.277]], "species": ["Ni", "Ni", "Ni", "Ni", "Ni", "Ni", "Ni", "Ni", "Ga", "Ga", "Ga", "Ga", "Ga", "Ga", "Ga", "Ga", "Ga", "Ga", "Ga", "Ga", "Ni", "Ni", "Ni", "Ni", "Ni", "Ni", "Ni", "Ni", "In", "In", "P", "P", "P", "P", "In", "In", "In", "In", "P", "P", "In", "In", "P", "P", "P", "P", "In", "In", "P", "P", "In", "In", "In", "In", "In", "In", "P", "P", "P", "P", "In", "In", "In", "In", "P", "P", "P", "P", "In", "In", "In", "In", "P", "P", "P", "P", "In", "In", "In", "In", "P", "P", "P", "P", "In", "In", "In", "In", "P", "P", "P", "P", "In", "In", "In", "In", "P", "P", "P", "P", "P", "P", "P", "In", "P", "In", "In", "In", "In", "In", "In", "In", "P", "P", "P", "P", "P", "P", "P", "P", "In", "In", "In", "In", "In", "In", "In", "In", "P", "P", "P", "P", "Ni", "Ni", "Ni", "Ni", "Ni", "Ni", "Ni", "Ni", "Ga", "Ga", "Ga", "Ga", "Ga", "Ga", "Ga", "Ga", "Ga", "Ga", "Ga", "Ga", "Ni", "Ni", "Ni", "Ni", "Ni", "Ni", "Ni", "Ni", "Ga", "Ga", "Ga", "Ga", "Ga", "Ga", "Ga", "Ga", "Ga", "Ga", "Ga", "Ga", "Ni", "Ni", "Ni", "Ni", "Ni", "Ni", "Ni", "Ni", "Ga", "Ga", "Ga", "Ga", "Ga", "Ga", "Ga", "Ga", "Ga", "Ga", "Ga", "Ga"], "cartesian_positions_angstrom": [[4.222, 4.948, -15.912], [0.047, 4.948, -15.912], [6.31, 10.821, -15.834], [2.135, 10.821, -15.834], [6.307, 6.708, -15.704], [2.132, 6.708, -15.704], [4.221, 0.809, -15.658], [0.046, 0.809, -15.658], [2.133, 8.881, -14.467], [6.306, 8.881, -14.467], [0.043, 6.888, -14.458], [4.218, 6.887, -14.458], [6.313, 0.915, -14.407], [2.138, 0.915, -14.407], [0.052, 3.077, -14.335], [4.226, 3.077, -14.335], [0.053, 10.64, -14.288], [4.228, 10.64, -14.287], [6.308, 4.776, -14.267], [2.134, 4.776, -14.267], [6.321, 2.775, -13.054], [2.146, 2.774, -13.054], [6.297, 6.911, -13.057], [2.122, 6.911, -13.057], [4.244, 1.129, -12.937], [0.069, 1.129, -12.936], [4.205, 8.687, -12.788], [0.03, 8.687, -12.788], [0.028, 5.847, -11.78], [4.202, 5.847, -11.78], [6.284, 8.617, -11.723], [2.11, 8.617, -11.724], [6.261, 1.143, -11.647], [2.086, 1.143, -11.647], [8.253, 10.94, -11.429], [4.078, 10.94, -11.429], [2.098, 2.891, -9.68], [6.273, 2.891, -9.68], [4.189, 4.438, -9.611], [0.014, 4.439, -9.611], [6.267, 8.834, -9.158], [2.092, 8.834, -9.158], [8.358, 10.274, -9.041], [4.183, 10.274, -9.041], [2.092, 1.609, -7.39], [6.266, 1.609, -7.39], [4.179, 5.77, -7.385], [8.353, 5.771, -7.385], [6.266, 7.225, -7.242], [2.092, 7.225, -7.242], [8.352, 0.158, -7.202], [4.177, 0.158, -7.202], [2.087, 2.952, -5.218], [2.087, 8.855, -5.218], [6.262, 2.952, -5.218], [6.262, 8.855, -5.218], [0.0, 10.331, -5.218], [0.0, 4.428, -5.218], [4.174, 10.331, -5.218], [4.174, 4.428, -5.218], [4.174, 5.904, -3.131], [4.174, 0.0, -3.131], [0.0, 5.904, -3.131], [0.0, 0.0, -3.131], [2.087, 1.476, -3.131], [2.087, 7.38, -3.131], [6.262, 1.476, -3.131], [6.262, 7.38, -3.131], [6.262, 8.855, -1.044], [6.262, 2.952, -1.044], [2.087, 8.855, -1.044], [2.087, 2.952, -1.044], [4.174, 4.428, -1.044], [4.174, 10.331, -1.044], [0.0, 4.428, -1.044], [0.0, 10.331, -1.044], [0.0, 0.0, 1.044], [0.0, 5.904, 1.044], [4.174, 0.0, 1.044], [4.174, 5.904, 1.044], [6.262, 7.38, 1.044], [6.262, 1.476, 1.044], [2.087, 7.38, 1.044], [2.087, 1.476, 1.044], [2.087, 2.952, 3.131], [2.087, 8.855, 3.131], [6.262, 2.952, 3.131], [6.262, 8.855, 3.131], [0.0, 10.331, 3.131], [0.0, 4.428, 3.131], [4.174, 10.331, 3.131], [4.174, 4.428, 3.131], [4.174, 5.904, 5.218], [4.174, 0.0, 5.218], [0.0, 5.904, 5.218], [0.0, 0.0, 5.218], [2.087, 1.476, 5.218], [2.087, 7.38, 5.218], [6.262, 1.476, 5.218], [6.262, 7.38, 5.218], [4.153, 10.322, 7.3], [8.328, 10.321, 7.3], [0.012, 4.416, 7.3], [2.062, 8.852, 7.309], [4.186, 4.417, 7.3], [6.237, 8.852, 7.309], [6.275, 2.946, 7.311], [2.101, 2.947, 7.311], [8.284, 5.904, 9.372], [4.11, 5.904, 9.372], [0.044, 11.806, 9.374], [4.219, 11.806, 9.374], [2.035, 7.365, 9.398], [6.21, 7.365, 9.398], [6.296, 1.461, 9.403], [2.121, 1.461, 9.403], [8.132, 4.401, 11.419], [3.958, 4.401, 11.419], [0.196, 10.302, 11.42], [4.37, 10.301, 11.42], [6.474, 8.79, 11.504], [6.026, 2.889, 11.506], [1.851, 2.889, 11.507], [2.299, 8.79, 11.504], [0.189, 5.414, 13.702], [4.363, 5.414, 13.702], [8.146, 11.306, 13.71], [3.974, 11.306, 13.71], [7.041, 7.682, 13.786], [2.866, 7.682, 13.786], [5.434, 1.788, 13.789], [1.258, 1.789, 13.79], [0.919, 7.644, 14.886], [7.388, 1.744, 14.878], [5.094, 7.644, 14.887], [3.211, 1.743, 14.88], [3.1, 9.348, 15.204], [7.274, 9.348, 15.205], [5.198, 3.45, 15.212], [1.023, 3.451, 15.212], [1.005, 9.573, 16.361], [5.18, 9.574, 16.362], [3.118, 3.668, 16.367], [7.292, 3.667, 16.367], [3.074, 11.618, 16.395], [5.216, 5.714, 16.407], [7.249, 11.619, 16.396], [1.042, 5.715, 16.407], [1.023, 1.553, 16.594], [7.269, 7.454, 16.597], [5.195, 1.553, 16.595], [3.095, 7.454, 16.597], [3.096, 9.645, 17.789], [7.271, 9.645, 17.789], [5.202, 3.738, 17.794], [1.027, 3.738, 17.794], [7.273, 5.509, 17.949], [3.098, 5.509, 17.949], [1.024, 11.418, 17.941], [5.199, 11.418, 17.942], [5.194, 1.832, 19.268], [1.02, 1.832, 19.267], [7.274, 7.725, 19.263], [3.1, 7.725, 19.263], [1.01, 5.604, 19.298], [5.184, 5.604, 19.298], [3.114, 11.534, 19.274], [7.289, 11.533, 19.275], [7.281, 3.538, 19.318], [3.106, 3.538, 19.318], [1.01, 9.438, 19.296], [5.185, 9.438, 19.297], [7.274, 5.735, 20.608], [3.099, 5.735, 20.608], [1.024, 11.651, 20.594], [5.199, 11.651, 20.594], [7.282, 1.618, 20.783], [3.108, 1.617, 20.783], [1.014, 7.508, 20.749], [5.189, 7.508, 20.749], [7.276, 3.805, 22.033], [3.102, 3.805, 22.033], [1.015, 9.704, 21.986], [5.19, 9.704, 21.986], [3.103, 7.608, 22.11], [7.278, 7.608, 22.11], [5.194, 1.72, 22.115], [1.019, 1.72, 22.115], [1.012, 5.557, 22.192], [5.186, 5.557, 22.192], [3.103, 11.427, 22.11], [7.278, 11.427, 22.11]]}, "structure_relaxed_in_r2scan": {"lattice_angstrom": [[8.349, 0.0, 0.0], [0.0, 11.807, 0.0], [0.965, 2.772, 39.272]], "species": ["Ni", "Ni", "Ni", "Ni", "Ni", "Ni", "Ni", "Ni", "Ga", "Ga", "Ga", "Ga", "Ga", "Ga", "Ga", "Ga", "Ga", "Ga", "Ga", "Ga", "Ni", "Ni", "Ni", "Ni", "Ni", "Ni", "Ni", "Ni", "In", "In", "P", "P", "P", "P", "In", "In", "In", "In", "P", "P", "In", "In", "P", "P", "P", "P", "In", "In", "P", "P", "In", "In", "In", "In", "In", "In", "P", "P", "P", "P", "In", "In", "In", "In", "P", "P", "P", "P", "In", "In", "In", "In", "P", "P", "P", "P", "In", "In", "In", "In", "P", "P", "P", "P", "In", "In", "In", "In", "P", "P", "P", "P", "In", "In", "In", "In", "P", "P", "P", "P", "P", "P", "P", "In", "P", "In", "In", "In", "In", "In", "In", "In", "P", "P", "P", "P", "P", "P", "P", "P", "In", "In", "In", "In", "In", "In", "In", "In", "P", "P", "P", "P", "Ni", "Ni", "Ni", "Ni", "Ni", "Ni", "Ni", "Ni", "Ga", "Ga", "Ga", "Ga", "Ga", "Ga", "Ga", "Ga", "Ga", "Ga", "Ga", "Ga", "Ni", "Ni", "Ni", "Ni", "Ni", "Ni", "Ni", "Ni", "Ga", "Ga", "Ga", "Ga", "Ga", "Ga", "Ga", "Ga", "Ga", "Ga", "Ga", "Ga", "Ni", "Ni", "Ni", "Ni", "Ni", "Ni", "Ni", "Ni", "Ga", "Ga", "Ga", "Ga", "Ga", "Ga", "Ga", "Ga", "Ga", "Ga", "Ga", "Ga"], "cartesian_positions_angstrom": [[4.227, 4.971, -15.921], [0.052, 4.971, -15.921], [6.314, 10.832, -15.832], [2.139, 10.832, -15.832], [6.309, 6.726, -15.716], [2.134, 6.726, -15.716], [4.23, 0.826, -15.66], [0.055, 0.826, -15.66], [2.134, 8.88, -14.444], [6.309, 8.88, -14.444], [0.046, 6.897, -14.466], [4.221, 6.897, -14.466], [6.321, 0.945, -14.409], [2.147, 0.945, -14.409], [0.057, 3.1, -14.327], [4.232, 3.1, -14.327], [0.062, 10.644, -14.321], [4.236, 10.644, -14.321], [6.313, 4.78, -14.296], [2.139, 4.78, -14.296], [6.324, 2.807, -13.053], [2.15, 2.807, -13.053], [6.304, 6.873, -13.049], [2.129, 6.873, -13.049], [4.25, 1.12, -12.96], [0.075, 1.12, -12.96], [4.207, 8.71, -12.82], [0.033, 8.71, -12.82], [0.036, 5.773, -11.812], [4.211, 5.773, -11.812], [6.284, 8.617, -11.741], [2.11, 8.617, -11.741], [6.255, 1.154, -11.657], [2.08, 1.154, -11.656], [8.228, 10.944, -11.443], [4.053, 10.944, -11.443], [2.099, 2.889, -9.671], [6.273, 2.889, -9.671], [4.186, 4.43, -9.598], [0.012, 4.43, -9.598], [6.262, 8.844, -9.169], [2.088, 8.844, -9.169], [8.352, 10.282, -9.048], [4.177, 10.282, -9.049], [2.09, 1.606, -7.38], [6.264, 1.606, -7.38], [4.178, 5.777, -7.383], [8.352, 5.777, -7.383], [6.264, 7.236, -7.247], [2.089, 7.236, -7.247], [8.351, 0.162, -7.197], [4.176, 0.162, -7.197], [2.087, 2.952, -5.218], [2.087, 8.855, -5.218], [6.262, 2.952, -5.218], [6.262, 8.855, -5.218], [0.0, 10.331, -5.218], [0.0, 4.428, -5.218], [4.174, 10.331, -5.218], [4.174, 4.428, -5.218], [4.174, 5.904, -3.131], [4.174, 0.0, -3.131], [0.0, 5.904, -3.131], [0.0, 0.0, -3.131], [2.087, 1.476, -3.131], [2.087, 7.38, -3.131], [6.262, 1.476, -3.131], [6.262, 7.38, -3.131], [6.262, 8.855, -1.044], [6.262, 2.952, -1.044], [2.087, 8.855, -1.044], [2.087, 2.952, -1.044], [4.174, 4.428, -1.044], [4.174, 10.331, -1.044], [0.0, 4.428, -1.044], [0.0, 10.331, -1.044], [0.0, 0.0, 1.044], [0.0, 5.904, 1.044], [4.174, 0.0, 1.044], [4.174, 5.904, 1.044], [6.262, 7.38, 1.044], [6.262, 1.476, 1.044], [2.087, 7.38, 1.044], [2.087, 1.476, 1.044], [2.087, 2.952, 3.131], [2.087, 8.855, 3.131], [6.262, 2.952, 3.131], [6.262, 8.855, 3.131], [0.0, 10.331, 3.131], [0.0, 4.428, 3.131], [4.174, 10.331, 3.131], [4.174, 4.428, 3.131], [4.174, 5.904, 5.218], [4.174, 0.0, 5.218], [0.0, 5.904, 5.218], [0.0, 0.0, 5.218], [2.087, 1.476, 5.218], [2.087, 7.38, 5.218], [6.262, 1.476, 5.218], [6.262, 7.38, 5.218], [4.151, 10.326, 7.298], [8.325, 10.326, 7.298], [0.018, 4.42, 7.295], [2.061, 8.855, 7.31], [4.193, 4.42, 7.295], [6.235, 8.855, 7.31], [6.282, 2.949, 7.311], [2.108, 2.95, 7.311], [8.288, 5.904, 9.368], [4.113, 5.904, 9.368], [0.05, 11.807, 9.375], [4.224, 11.807, 9.375], [2.04, 7.368, 9.394], [6.214, 7.368, 9.394], [6.298, 1.464, 9.398], [2.124, 1.464, 9.398], [8.125, 4.401, 11.414], [3.95, 4.401, 11.414], [0.208, 10.298, 11.418], [4.383, 10.298, 11.418], [6.492, 8.79, 11.505], [6.016, 2.892, 11.504], [1.842, 2.892, 11.504], [2.317, 8.79, 11.505], [0.123, 5.4, 13.722], [4.297, 5.4, 13.722], [8.205, 11.301, 13.722], [4.032, 11.301, 13.722], [7.04, 7.699, 13.797], [2.866, 7.699, 13.797], [5.442, 1.802, 13.794], [1.267, 1.803, 13.794], [0.906, 7.64, 14.918], [7.408, 1.742, 14.904], [5.081, 7.64, 14.919], [3.232, 1.741, 14.905], [3.097, 9.383, 15.228], [7.271, 9.383, 15.228], [5.208, 3.484, 15.228], [1.034, 3.485, 15.228], [1.003, 9.576, 16.377], [5.177, 9.576, 16.377], [3.127, 3.671, 16.387], [7.301, 3.67, 16.387], [3.076, 11.628, 16.42], [5.224, 5.718, 16.435], [7.251, 11.628, 16.42], [1.05, 5.718, 16.435], [1.04, 1.569, 16.591], [7.267, 7.467, 16.596], [5.214, 1.569, 16.592], [3.093, 7.467, 16.597], [3.096, 9.65, 17.816], [7.27, 9.65, 17.816], [5.206, 3.74, 17.817], [1.031, 3.74, 17.817], [7.286, 5.513, 17.966], [3.111, 5.513, 17.966], [1.014, 11.427, 17.954], [5.189, 11.427, 17.954], [5.196, 1.833, 19.27], [1.022, 1.833, 19.27], [7.276, 7.72, 19.263], [3.101, 7.72, 19.263], [1.018, 5.615, 19.297], [5.193, 5.614, 19.297], [3.108, 11.548, 19.272], [7.283, 11.548, 19.272], [7.285, 3.541, 19.324], [3.11, 3.541, 19.324], [1.013, 9.429, 19.287], [5.188, 9.429, 19.287], [7.277, 5.73, 20.622], [3.103, 5.73, 20.622], [1.024, 11.649, 20.588], [5.198, 11.649, 20.588], [7.282, 1.613, 20.791], [3.107, 1.613, 20.791], [1.015, 7.504, 20.751], [5.19, 7.504, 20.751], [7.274, 3.79, 22.04], [3.1, 3.79, 22.04], [1.018, 9.7, 21.984], [5.193, 9.7, 21.984], [3.103, 7.595, 22.114], [7.277, 7.595, 22.114], [5.194, 1.705, 22.12], [1.019, 1.706, 22.119], [1.01, 5.54, 22.19], [5.185, 5.54, 22.19], [3.108, 11.416, 22.113], [7.283, 11.416, 22.113]]}}], "notes_on_the_results": {"notes": ["the search could add or remove atoms at the chemical potentials given, as if from a reservoir, and the interface energy includes what that gained; had the two crystals been their only source, with pure elements left over, the same cells would give 1.20 J/m², or less if those elements reacted in turn"]}, "run_times": ["structure search with the learned potential PET-MAD, 3 runs (184 to 198 atoms): 1,190 to 1,343 s each on 16 vCPUs (AMD EPYC).", "r²SCAN relaxation in our DFT code, 2 runs (184 to 192 atoms): 375 to 409 s each on 16 vCPUs (AMD EPYC, Intel Xeon).", "r²SCAN single point in our DFT code (184 atoms): 214 s on 60 vCPUs (AMD EPYC).", "r²SCAN single point in our DFT code (192 atoms): 127 s on 60 vCPUs (AMD EPYC)."]}